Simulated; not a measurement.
{"formula": "Hf8Sb2As", "space_group": "C2/m", "property": "electric field gradients and quadrupole couplings", "method": {"name": "r²SCAN", "program": "dft", "known_error": "In our tests on 74 crystals, 83 quadrupole couplings of various elements lay typically 10% from the measured ones, and within 25% four times in five, though small ones can be far off."}, "notes": ["The gradients are for atoms at rest. Vzz is the tensor's principal value of largest size. A coupling is the size of eQVzz/h, for the isotope's tabulated quadrupole moment Q (Stone, IAEA, INDC(NDS)-0833, 2021). A site's number counts its element's sites in the structure's order.", "Spin–orbit coupling is left out, which can move the gradients at and beside Hf and Sb. In our tests it moved some heavy elements' by next to nothing, and Bi's in Bi₂Se₃ by over half."], "caution": "Some of these results are doubtful; see the notes after them.", "values": {"sites": {"Hf1": {"Vzz_1e21_V_per_m2": -12.2, "asymmetry": 0.88, "isotope": "177Hf", "quadrupole_coupling_size_MHz": 992, "highest_NQR_line_MHz": 195}, "Hf2": {"Vzz_1e21_V_per_m2": 9.35, "asymmetry": 0.24, "isotope": "177Hf", "quadrupole_coupling_size_MHz": 762, "highest_NQR_line_MHz": 162}, "Hf3": {"Vzz_1e21_V_per_m2": -18.3, "asymmetry": 0.42, "isotope": "177Hf", "quadrupole_coupling_size_MHz": 1490, "highest_NQR_line_MHz": 314}, "Hf4": {"Vzz_1e21_V_per_m2": 14.3, "asymmetry": 0.1, "isotope": "177Hf", "quadrupole_coupling_size_MHz": 1166, "highest_NQR_line_MHz": 250}, "Sb": {"Vzz_1e21_V_per_m2": -7.72, "asymmetry": 0.51, "isotope": "121Sb", "quadrupole_coupling_size_MHz": 101, "highest_NQR_line_MHz": 29.1}, "As": {"Vzz_1e21_V_per_m2": 2.77, "asymmetry": 0.25, "Vzz_axis": "at 66° to its shortest bond (to Hf)", "isotope": "75As", "quadrupole_coupling_size_MHz": 20.8, "highest_NQR_line_MHz": 10.5}}}, "structure": {"cell": {"a": 16.542, "b": 3.751, "c": 7.784, "beta": 92.79}, "sites": [["Hf", "4i", 0.0882, 0, 0.5177], ["Hf", "4i", 0.164, 0, 0.0425], ["Hf", "4i", 0.2952, 0, 0.6435], ["Hf", "4i", 0.4794, 0, 0.7604], ["Sb", "4i", 0.3269, 0, 0.2452], ["As", "2a", 0, 0, 0]], "relaxed_in": "r²SCAN", "starting_structure": "a calculated one from the Alexandria database"}, "ground_state": {"method": "r²SCAN", "program": "dft", "energy_above_hull_meV_per_atom": 79, "magnetic_order": "none"}, "notes_on_the_results": {"notes": ["By Löwdin's projections, As's p orbital along the axis of Vzz holds 1.29 electrons, and the two across it 1.29 each on average. These counts move charge from anions to cations, so they compare only between sites with like neighbours, and to about 0.03 electron. In our tests an imbalance of under 0.2 electron followed the gradient poorly.", "At Hf1, Hf2, Hf3, Hf4 and Sb, a coarser mesh of k-points may change the gradient by up to a quarter, or by 0.04 × 10²¹ V/m² where it is small.", "Where the asymmetry is near 1, Vzz's sign and axis say little."]}, "run_times": {"this_property": ["r²SCAN single point with electric field gradients, 2 runs (11 atoms): 29 s (400 k-points) and 64 s (800 k-points) on 16 vCPUs (Intel Xeon).", "r²SCAN single point (11 atoms, 400 k-points): 82 s on 16 vCPUs (Intel Xeon).", "Together these used 47 vCPU-minutes."]}}